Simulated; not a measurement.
{"formula": "Ag2HgSnTe4", "space_group": "I-42m", "property": "surface energy and work function", "of": {"face": "(1 1 0)", "terminations": ["Ag2Te2, with HgSnTe2 at 2.27 Å beneath it as cut", "HgSnTe2, with Ag2Te2 at 2.27 Å beneath it as cut"]}, "method": {"name": "r²SCAN+rVV10 on a slab", "program": "dft", "known_error": "In our r²SCAN tests, work functions were 0.2 eV too low on average and up to 0.7 (37 faces of 16 crystals), and five elements' mean surface energies within 21% of measurement; compounds' are untested."}, "notes": ["The surface stress is rough: in our test on one face of a metal, it went from 0.8 to 1.9 N/m with the mesh and the thickness.", "The cut breaks 3.4 Ag–Te (2.75 Å), 1.7 Hg–Te (2.85 Å) and 1.7 Sn–Te (2.79 Å) bonds per nm², for the two new faces together.", "The slab's two sides differ, so its energy and stress are their means, and any pair of numbers is in the order of the terminations.", "The slab is bare and stoichiometric. A learned potential (PET-OMat) chose its cut and starting positions, from which r²SCAN+rVV10 relaxed it, with its middle held. A reconstruction may have been missed, and no other thickness was tried.", "The values leave out spin–orbit coupling.", "The remaining notes are on the crystal's structure and ground state.", "r²SCAN+rVV10 puts Cu's and Ag's filled d levels too high, so such a compound's gap is typically 0.6 to 1.1 eV too narrow, and can close."], "caution": "Some of these results are doubtful; see the notes after them.", "values": {"mean_surface_energy_J_per_m2": 0.44, "work_function_eV": [5.41, 5.21], "mean_tensile_surface_stress_averaged_over_directions_N_per_m": 0.6, "outer_atoms_move_out_from_slab_middle_A": [{"Te": {"least": 0.07, "greatest": 0.29}, "Ag": -0.64}, {"Hg": -0.6, "Sn": 0.15, "Te": 0.14}]}, "structure": {"cell": {"a": 6.433, "c": 12.883}, "sites": [["Ag", "4d", 0, 0.5, 0.25], ["Hg", "2a", 0, 0, 0], ["Sn", "2b", 0, 0, 0.5], ["Te", "8i", 0.2457, 0.2457, 0.3706]], "relaxed_in": "r²SCAN+rVV10", "starting_structure": "a calculated one, made by putting other elements into a structure from the Materials Project or the Crystallography Open Database and relaxing it with the learned potential PET-OMat", "slab": {"atoms": 24, "thickness_A": 13.6, "surface_cell": {"a": 7.89, "b": 7.89, "gamma": 109.5}}}, "ground_state": {"method": "r²SCAN+rVV10", "program": "dft", "energy_above_hull_meV_per_atom": 20, "magnetic_order": "none"}, "notes_on_the_results": {"notes": ["Another cut of this face, which the learned potential puts about as low or lower, wasn't calculated to the end or failed a check."]}, "run_times": {"this_property": ["The learned potential PET-OMat, first guess at the structure, which DFT may not use (8 atoms): 8 s on 4 vCPUs (Intel Xeon).", "The learned potential PET-OMat, screening and relaxations of candidate slabs, 3 runs (at most 112 atoms): from 47 s (1 face) to 4.9 min (13 faces) on 16 vCPUs (AMD EPYC), summing to 7.1 min.", "r²SCAN+rVV10 relaxation in a fixed cell (16 atoms, 36 k-points, cell with vacuum, 5 steps): 4 s on one H100 GPU.", "r²SCAN+rVV10 relaxation in a fixed cell (48 atoms, 18 k-points, cell with vacuum, 8 steps): 3.8 min on 16 vCPUs (AMD EPYC).", "r²SCAN+rVV10 single point, 3 runs: from 98 s (16 atoms, 81 k-points, cell with vacuum) to 10 min (16 atoms, 432 k-points) on 4 vCPUs (Intel Xeon), summing to 14 min.", "r²SCAN+rVV10 single point (48 atoms, 36 k-points, cell with vacuum): 7 s on one H100 GPU.", "r²SCAN+rVV10 single point with band energies (16 atoms, 81 k-points, bands at 16 k-points, cell with vacuum): 48 s on 16 vCPUs (Intel Xeon).", "r²SCAN+rVV10 relaxation in a fixed cell, 2 runs (24 atoms, 25 k-points, cell with vacuum): 86 s (8 steps) and 96 s (6 steps) on 16 vCPUs.", "r²SCAN+rVV10 single point, 2 runs: 2.2 min (8 atoms, 735 k-points) and 2.9 min (24 atoms, 49 k-points, cell with vacuum) on 4 vCPUs (Intel Xeon 6975P-C).", "r²SCAN+rVV10 single point (24 atoms, 49 k-points, cell with vacuum): 2.0 min on 16 vCPUs (Intel Xeon).", "Together these used 5.8 vCPU-hours and 12 s of an H100.", "These runs were for 4 cuts of its faces together."]}}